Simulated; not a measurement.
{"formula": "V4C", "space_group": "I4_1/amd", "property": "orbital make-up of the electronic states", "method": {"name": "r²SCAN, with Löwdin's projections of the states", "program": "our DFT code", "known_error": "In our tests on 61 crystals, our DFT code and VASP agreed within 0.05 eV on a centre and 1 point on a share nine times in ten, but another choice of orbitals often changes a share by 10 to 60% of itself, and typically moves a centre by 0.1 eV, or by 0.3 for an early metal's d and 0.7 for a metal's p."}, "notes": ["Our DFT code projects the states on free atoms' orbitals, made orthogonal by Löwdin's method, and our own script averages over energy, so counts and shares are approximate.", "A shell's centre is the mean energy of the middle 80% of its filled states, over all its element's atoms, and its marks are the means around their 10% and 90% points. Its count includes its share of the bonds, so a formally empty shell has one too.", "Energies are from the Fermi level, and states are counted down to −17 eV. A shell may have gaps between its marks, so its centre is a mean and needn't be a level. Weight in a distant band can pull a mark far out, and the centre too.", "Densities of states are of both spins, and are converged to about 5%, except beside narrow peaks and in dips. Those at the Fermi level are averaged over about 0.1 eV, so beside a steep edge they take in its tail.", "The rest of the states lies in shells that aren't named, such as most elements' outer s, or in no orbital, as between the atoms. Most metals' empty p shells aren't projected on, so their neighbours' counts and shares take in part of that weight."], "values": {"filled_shells": {"V 3d": {"electrons_per_atom": 3.9, "centre_eV": -1.85, "lower_mark_eV": -4.6, "upper_mark_eV": -0.4}, "C 2p": {"electrons_per_atom": 3.4, "centre_eV": -4.51, "lower_mark_eV": -5.7, "upper_mark_eV": -1.9}}, "states_at_the_fermi_level_per_eV_per_atom": 0.51, "mean_states_per_eV_per_atom_in_ranges_from_the_fermi_level": {"−1.5 to 0 eV": 1.02, "−0.3 to 0 eV": 0.84, "0 to 0.3 eV": 0.53, "0 to 1.5 eV": 0.92}, "shares_at_the_fermi_level_percent": {"V 3d": 93, "C 2p": 2, "the rest": 5}, "states_at_the_fermi_level_per_eV_per_atom_of_its_element": {"V 3d": 0.6, "C 2p": 0.05}}, "structure": {"origin_choice": 2, "cell": {"a": 6.557, "c": 5.483}, "sites": [["V", "16h", 0, 0.0512, 0.2119], ["C", "4a", 0, 0.75, 0.125]], "relaxed_in": "r²SCAN", "starting_structure": "a calculated one from the Alexandria database"}, "ground_state": {"method": "r²SCAN", "program": "our DFT code", "energy_above_hull_meV_per_atom": 95, "magnetic_order": "none"}, "notes_on_the_results": {"notes": ["Within 1.5 eV of the Fermi level the density of states, per eV and atom and averaged over about 0.1 eV, is highest (1.71) at −1.20 eV. It stays above half of that from −2.28 to −0.88 eV, which reaches beyond those 1.5 eV. Within 1.5 eV of the Fermi level it is lowest (0.47) at +0.10 eV."]}, "run_times": {"this_property": ["Our DFT code, r²SCAN single point with density of states (10 atoms, 9×9×9 k-mesh, 16×16×16 k-mesh for the density of states): 19 s on 16 vCPUs (AMD EPYC)."]}}